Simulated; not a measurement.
{"material": "amorphous SiO₂/largely crystalline HfO₂ with an oxide layer of 75% Zr and 25% Hg", "family": "dipole layers between amorphous silica and largely crystalline hafnia", "design": {"dopant": "Zr", "codopant": "Hg", "share": 25}, "added_cations_1e14_per_cm2": {"Hg": 1.81, "Zr": 5.44}, "method": "Learned potentials made this structure. NEP89 quenched the two films, and PET-MAD relaxed them, and then, with every mass set to 25 u, melted the middle of the stack at 5000 K, held it at 3200 K for 4.5 ps, cooled it to 1400 K in 9 ps and then to 100 K, and relaxed it. r²SCAN at 500 eV (PAW, Γ point, dipole correction) then relaxed it for up to 12 steps, towards 0.12 eV/Å. Atoms tagged 0 stayed where the potentials put them, and those tagged 2 moved as one body. The undoped stacks' and crystalline oxides' values were calculated beforehand in the DFT code, with the same PAW files. A threshold shift is the vacuum step of a blank, which is the same stack with a layer of HfO₂, less this stack's.", "check_against_measurements": "This method missed its check: for six elements, differences between mean shifts were 0.32 V off, where 0.25 was allowed and predicting no change gives 0.44. That supports a large change's direction, and not its size. The other quantities are unchecked. No measured shift was compared for Hg. No measured shift was compared for Zr.", "limits": "There is no silicon channel, gate metal or fixed charge, and the layer was put at the interface by hand. The potentials have no explicit long-range electrostatics. PET-MAD's energies favour large dipoles more than r²SCAN's do, so it probably exaggerates differences between layers. The slab's free faces can set its gap. The melt's height is fixed by an assumed volume for each oxide, which the added thickness mostly repeats.", "note": "This is one small glass. Its step scatters from glass to glass by 0.6 to 1.2 V, depending on the layer, so only the mean of many is a prediction. A state's shares are as the DFT code divides it among the atoms, and another division would give other shares.", "zero_of_the_shifts": "The blank only adds HfO₂ to HfO₂, which should shift nothing, yet its vacuum step lies 0.26 ± 0.05 V from that of the stack with no layer, for an unknown cause. So the zero of these shifts is unsure by about that much, and those from the blank were mostly more negative than the measured ones.", "threshold_shift_of_all_cells_V": {"mean": -0.465, "standard_error": 0.078, "cells": 104, "mean_from_the_stack_with_no_layer": -0.166}, "r2SCAN": {"vacuum_step_hafnia_less_silica_eV": -1.159, "slab_gap_eV": 3.742, "highest_filled_state_shares": {"O": 0.92, "Si": 0.02, "Hf": 0.01, "Zr": 0.01, "Hg": 0.04}, "lowest_empty_state_shares": {"O": 0.51, "Si": 0.03, "Hf": 0.05, "Zr": 0.05, "Hg": 0.36}, "threshold_shift_V": -0.39, "largest_force_left_eV_per_angstrom": 0.079, "dopants": {"Hg": {"effective_coordination_number": 2.16, "oxygen_bond_angstrom": 2.059, "share_of_its_oxygens_on_Si": 0.25, "share_of_its_oxygens_on_Hf": 0.75}, "Zr": {"effective_coordination_number": 5.41, "oxygen_bond_angstrom": 2.09, "share_of_its_oxygens_on_Si": 0.25, "share_of_its_oxygens_on_Hf": 0.71}}, "Si_O_Si_bridges": 42, "oxygens_on_one_Si": 12, "O_O_bonds": 0}, "structure_from_the_learned_potentials": {"cell_angstrom": [10.5, 10.5, 29.0], "elements": "O O Si O O O O O O O Si O O O Si Si O O Si Si O O Si Si O O Si O Si Si O Si Si Si Si Si O Si Si O Si O Si O O O O O Si O O O O O O Si O O O O O O O Si O O Si O O O O O Hf O O Hf O O O O O Hf Hf Hf O Hf O O O O Hf O O O Hf O O Hf Hf O O O O O O O Hf O O O Hf Hf Hf O O O O O O O O Hf O O O Hf Hf Hf O Hf O Hf O O Hf O O O O Hf Hf Hf O O O O O Zr Hg Zr O O O O Zr O Zr Zr O Zr O O O O Hg O", "tags": "0101110100101101000010010111110001110000000001010000111101111101111110002112122122111122222122111122112112122111211221212211211212222112112212211111111111111111111111", "positions_angstrom": [[8.918, 8.432, 8.334], [2.766, 10.454, 12.323], [9.775, 1.052, 7.1], [6.789, 2.067, 17.086], [9.622, 8.107, 10.933], [5.172, 0.144, 10.949], [4.837, 8.443, 7.932], [1.393, 6.595, 10.714], [6.283, 1.078, 8.548], [0.777, 1.049, 6.513], [7.815, 2.152, 15.814], [5.702, 6.305, 5.503], [0.553, 0.228, 10.995], [5.015, 6.748, 9.952], [7.134, 6.383, 6.376], [1.176, 0.351, 12.511], [3.78, 4.45, 5.248], [2.109, 9.531, 5.388], [1.842, 8.138, 6.229], [5.511, 2.351, 7.902], [5.837, 6.717, 12.663], [2.535, 3.349, 7.202], [4.111, 5.93, 5.899], [8.33, 5.089, 10.211], [6.579, 3.515, 7.679], [0.264, 10.068, 13.591], [0.418, 1.431, 9.915], [3.608, 5.675, 11.782], [0.791, 6.894, 14.643], [8.399, 8.143, 9.823], [4.159, 5.885, 7.523], [8.142, 3.76, 7.401], [2.794, 3.078, 8.771], [0.355, 3.169, 12.234], [2.246, 5.237, 11.031], [10.475, 6.811, 11.497], [8.94, 2.442, 6.8], [2.239, 0.499, 6.086], [9.228, 8.556, 6.743], [8.087, 7.658, 5.974], [5.133, 6.892, 8.366], [8.111, 5.044, 6.376], [3.501, 2.99, 5.937], [4.367, 2.756, 8.971], [4.866, 2.257, 6.428], [10.351, 2.704, 10.749], [2.849, 6.98, 5.58], [9.656, 5.443, 11.113], [3.508, 9.333, 8.261], [3.264, 0.193, 7.367], [6.653, 6.576, 7.918], [2.259, 8.384, 7.798], [7.31, 9.384, 10.049], [9.54, 3.472, 13.124], [1.454, 4.344, 12.129], [3.799, 9.801, 11.252], [0.204, 7.961, 6.286], [2.467, 4.394, 9.668], [7.441, 1.256, 11.189], [2.23, 7.57, 15.013], [4.09, 8.336, 11.811], [1.148, 1.926, 12.919], [8.663, 4.085, 8.912], [6.556, 0.375, 10.09], [3.178, 9.69, 9.774], [7.308, 4.239, 11.108], [4.702, 6.86, 11.555], [1.858, 1.871, 9.302], [0.327, 6.943, 13.069], [9.102, 10.183, 6.491], [2.8, 1.732, 5.155], [9.939, 0.973, 8.72], [10.381, 7.973, 23.418], [5.029, 10.371, 16.358], [8.496, 2.601, 19.542], [6.88, 2.725, 23.421], [1.684, 2.623, 19.898], [1.633, 4.018, 23.792], [3.38, 1.25, 22.031], [5.015, 7.762, 19.875], [10.379, 9.224, 21.835], [3.38, 2.724, 23.419], [5.12, 1.002, 18.14], [10.274, 8.874, 19.715], [6.369, 7.915, 17.819], [5.092, 6.282, 18.328], [8.631, 1.579, 23.845], [3.38, 6.501, 22.033], [6.882, 6.5, 22.032], [8.629, 9.268, 23.793], [8.631, 5.388, 22.32], [8.658, 10.314, 20.177], [10.381, 6.502, 22.029], [1.629, 1.577, 23.843], [1.661, 1.12, 18.47], [6.964, 5.424, 18.234], [1.524, 10.018, 16.126], [10.378, 3.742, 19.694], [3.381, 7.974, 23.42], [5.13, 1.578, 23.844], [8.948, 0.967, 16.192], [3.279, 10.199, 18.117], [10.38, 1.251, 22.032], [8.545, 8.992, 16.965], [7.436, 6.943, 15.691], [5.131, 6.828, 23.845], [1.621, 6.36, 18.62], [6.88, 9.223, 21.836], [10.38, 3.975, 21.838], [6.887, 10.41, 18.322], [6.747, 8.957, 19.718], [7.607, 3.284, 12.823], [6.882, 7.973, 23.42], [1.647, 7.857, 19.996], [1.45, 5.176, 20.226], [5.126, 4.019, 23.793], [8.627, 4.02, 23.795], [1.832, 2.766, 15.971], [6.881, 1.251, 22.033], [5.027, 10.39, 20.072], [8.633, 6.827, 23.845], [5.13, 0.138, 22.32], [8.433, 7.838, 19.538], [1.701, 10.43, 20.17], [3.38, 3.974, 21.835], [3.568, 3.57, 19.711], [7.02, 4.032, 19.709], [1.629, 0.138, 22.317], [5.163, 5.103, 20.138], [5.13, 5.388, 22.32], [5.13, 9.268, 23.793], [8.629, 0.139, 22.32], [6.88, 3.973, 21.837], [10.446, 10.307, 18.299], [3.354, 8.987, 19.742], [1.628, 9.268, 23.791], [0.739, 5.368, 15.21], [8.763, 5.025, 20.236], [3.38, 9.222, 21.836], [10.38, 2.724, 23.421], [6.6, 9.084, 16.043], [1.63, 5.388, 22.32], [1.629, 6.828, 23.845], [7.251, 1.884, 14.324], [10.473, 7.46, 18.168], [0.209, 4.895, 17.982], [10.149, 7.712, 15.473], [8.708, 0.955, 18.365], [7.723, 10.401, 12.777], [0.154, 3.774, 16.256], [7.924, 9.476, 14.528], [10.487, 2.33, 18.028], [3.427, 2.208, 18.133], [8.705, 3.506, 15.934], [5.958, 6.204, 14.632], [7.812, 6.633, 9.976], [3.239, 8.933, 16.189], [10.092, 9.718, 15.511], [3.248, 7.618, 17.859], [8.498, 7.09, 17.498], [6.683, 4.48, 13.978], [3.309, 5.075, 18.402], [5.451, 2.643, 19.496], [5.017, 8.089, 15.247], [3.402, 4.045, 15.966], [4.853, 5.468, 16.255]]}, "structure_after_r2SCAN": {"cell_angstrom": [10.5, 10.5, 29.0], "elements": "O O Si O O O O O O O Si O O O Si Si O O Si Si O O Si Si O O Si O Si Si O Si Si Si Si Si O Si Si O Si O Si O O O O O Si O O O O O O Si O O O O O O O Si O O Si O O O O O Hf O O Hf O O O O O Hf Hf Hf O Hf O O O O Hf O O O Hf O O Hf Hf O O O O O O O Hf O O O Hf Hf Hf O O O O O O O O Hf O O O Hf Hf Hf O Hf O Hf O O Hf O O O O Hf Hf Hf O O O O O Zr Hg Zr O O O O Zr O Zr Zr O Zr O O O O Hg O", "tags": "0101110100101101000010010111110001110000000001010000111101111101111110002112122122111122222122111122112112122111211221212211211212222112112212211111111111111111111111", "positions_angstrom": [[8.918, 8.432, 8.334], [2.842, 10.439, 12.308], [9.775, 1.052, 7.1], [6.885, 1.899, 16.883], [9.629, 8.111, 10.874], [5.21, 0.209, 10.939], [4.837, 8.443, 7.932], [1.399, 6.592, 10.538], [6.283, 1.078, 8.548], [0.777, 1.049, 6.513], [7.868, 1.931, 15.571], [5.702, 6.305, 5.503], [0.611, 0.197, 10.958], [4.975, 6.719, 9.926], [7.134, 6.383, 6.376], [1.259, 0.335, 12.466], [3.78, 4.45, 5.248], [2.109, 9.531, 5.388], [1.842, 8.138, 6.229], [5.511, 2.351, 7.902], [5.982, 6.573, 12.465], [2.535, 3.349, 7.202], [4.111, 5.93, 5.899], [8.317, 5.099, 10.179], [6.579, 3.515, 7.679], [0.368, 10.035, 13.532], [0.438, 1.407, 9.898], [3.566, 5.753, 11.788], [1.013, 6.736, 14.394], [8.379, 8.137, 9.805], [4.159, 5.885, 7.523], [8.142, 3.76, 7.401], [2.794, 3.078, 8.771], [0.402, 3.158, 12.163], [2.262, 5.272, 10.965], [10.502, 6.804, 11.35], [8.94, 2.442, 6.8], [2.239, 0.499, 6.086], [9.228, 8.556, 6.743], [8.087, 7.658, 5.974], [5.133, 6.892, 8.366], [8.111, 5.044, 6.376], [3.501, 2.99, 5.937], [4.367, 2.756, 8.971], [4.866, 2.257, 6.428], [10.33, 2.669, 10.716], [2.849, 6.98, 5.58], [9.672, 5.436, 11.026], [3.508, 9.333, 8.261], [3.264, 0.193, 7.367], [6.653, 6.576, 7.918], [2.259, 8.384, 7.798], [7.295, 9.376, 10.028], [9.605, 3.421, 13.094], [1.467, 4.35, 12.035], [3.887, 9.805, 11.248], [0.204, 7.961, 6.286], [2.514, 4.413, 9.63], [7.528, 1.236, 11.142], [2.45, 7.446, 14.646], [4.271, 8.369, 11.834], [1.228, 1.923, 12.816], [8.663, 4.085, 8.912], [6.582, 0.384, 10.069], [3.229, 9.65, 9.79], [7.316, 4.21, 11.041], [4.74, 6.849, 11.522], [1.874, 1.868, 9.305], [0.43, 6.891, 12.887], [9.102, 10.183, 6.491], [2.8, 1.732, 5.155], [9.939, 0.973, 8.72], [10.529, 7.564, 22.962], [5.22, 10.153, 15.934], [8.657, 2.21, 19.192], [7.029, 2.316, 22.964], [1.807, 2.211, 19.408], [1.782, 3.609, 23.336], [3.529, 0.841, 21.575], [5.163, 7.384, 19.481], [10.528, 8.815, 21.378], [3.529, 2.314, 22.962], [5.265, 0.695, 17.806], [10.448, 8.505, 19.279], [6.531, 7.543, 17.449], [5.229, 5.919, 17.933], [8.779, 1.17, 23.389], [3.529, 6.092, 21.577], [7.03, 6.091, 21.576], [8.778, 8.859, 23.336], [8.78, 4.978, 21.864], [8.816, 9.935, 19.733], [10.53, 6.093, 21.573], [1.778, 1.168, 23.387], [1.813, 0.707, 17.882], [7.107, 5.067, 17.816], [1.773, 9.942, 15.954], [10.53, 3.34, 19.235], [3.529, 7.565, 22.964], [5.279, 1.168, 23.388], [8.914, 0.662, 15.886], [3.552, 9.846, 17.749], [10.529, 0.842, 21.576], [8.693, 8.634, 16.705], [7.705, 6.586, 15.355], [5.28, 6.418, 23.388], [1.77, 5.993, 18.196], [7.028, 8.814, 21.38], [10.528, 3.566, 21.382], [7.009, 10.043, 17.852], [6.888, 8.579, 19.285], [7.685, 3.059, 12.603], [7.03, 7.564, 22.963], [1.809, 7.443, 19.597], [1.63, 4.751, 19.769], [5.275, 3.609, 23.337], [8.776, 3.611, 23.338], [1.95, 2.503, 15.563], [7.029, 0.842, 21.577], [5.213, 10.006, 19.68], [8.782, 6.418, 23.389], [5.279, -0.272, 21.864], [8.572, 7.461, 19.203], [1.789, 10.004, 19.649], [3.529, 3.565, 21.379], [3.635, 3.2, 19.266], [7.149, 3.629, 19.25], [1.778, -0.271, 21.861], [5.31, 4.725, 19.688], [5.279, 4.979, 21.864], [5.278, 8.859, 23.337], [8.778, -0.27, 21.864], [7.029, 3.564, 21.381], [10.55, 9.917, 17.775], [3.502, 8.584, 19.318], [1.777, 8.859, 23.335], [0.99, 5.194, 14.917], [8.896, 4.633, 19.766], [3.529, 8.813, 21.379], [10.529, 2.315, 22.964], [6.822, 8.858, 15.772], [1.778, 4.979, 21.864], [1.778, 6.418, 23.389], [7.302, 1.648, 14.091], [10.597, 7.071, 17.827], [0.345, 4.536, 17.553], [10.425, 7.522, 15.292], [8.836, 0.609, 18.008], [7.965, 10.242, 12.623], [0.283, 3.518, 15.788], [8.156, 9.132, 14.254], [10.603, 1.95, 17.56], [3.565, 1.862, 17.659], [8.798, 3.249, 15.688], [6.141, 5.947, 14.376], [7.783, 6.64, 9.977], [3.497, 8.724, 15.847], [10.261, 9.479, 15.429], [3.391, 7.292, 17.465], [8.615, 6.673, 17.197], [6.606, 4.142, 13.721], [3.447, 4.723, 17.964], [5.523, 2.263, 19.181], [5.239, 7.807, 15.02], [3.543, 3.747, 15.563], [4.976, 5.166, 15.897]]}, "run_times": ["melt and quench of 2 cells with the learned potential PET-MAD, 64 runs (166 atoms): 2,075 to 6,027 s each on 4 vCPUs (AMD EPYC, Intel Xeon).", "r²SCAN relaxation, 120 runs (166 atoms): 161 to 1,134 s each on 16 vCPUs (AMD EPYC, Intel Xeon).", "HSE06 single point, 3 runs (166 atoms): 475 to 554 s each on 16 vCPUs (AMD EPYC)."]}